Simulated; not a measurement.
{"series": "A molecule parts over two of the surface's atoms (the proton's relay: none; the surface: fluorinated monoclinic ZrO₂(-111), with 18.0 F per nm²; the atoms to which its halves are drawn: Zr and O)", "what_changes": "the etchant", "about": "These values are gathered from the members' own records, and the series may have further members that aren't given here. A pair of members is compared in the methods that have both. The methods disagree on it if two put it in opposite orders, each by more than any stated margin, and it's otherwise too close to tell if one is within that margin. Signs are counted likewise. A percentage is null where the mean size is within the margin. Agreement between methods doesn't show that they're right.", "quantities": [{"quantity": "the barrier from the lowest earlier minimum on the surface to the saddle, in eV", "methods_and_checks": ["Plane-wave PAW DFT on slabs in VASP 6.6.1, with no zero-point terms. A learned potential proposed the structures, r²SCAN+rVV10 converged them, and any other method is a single point on those. This sort of step hasn't been checked against measurements. Where 17 saddles from the same search were set against experiments, mostly for small molecules on silicon and metals, r²SCAN+rVV10's energy from the gas was off by 0.38 eV on average (70% of their mean size), and too low in 16. These checks, and any counts of repeated searches, are from calculations in our DFT code, another code. The quickest 26 of 28 steps that were searched afresh in both codes had the same sort of outcome, though in one a search found only a part of the path. Their r²SCAN+rVV10 barriers and other energies differed by a mean 0.018 eV (under 2%), and by at most 0.05 eV but for two reaction energies (0.13 and 0.28 eV), whose searches probably found different products. The other 2 weren't compared. RPBE has no dispersion term, so can put a state that dispersion binds, as it does a large adsorbed molecule, far too high. The methods' agreement is therefore also counted without it."], "members": [{"member": "HBr", "note": "Its own record lists a doubt. Its path starts after some of the surface's atoms have changed their bonds, whose barrier wasn't calculated.", "r²SCAN+rVV10": 0.91, "HSE06-D3(BJ)": 1.04, "rev-vdW-DF2": 0.94, "RPBE": 1.14}, {"member": "HCl", "note": "Its own record lists a doubt. Its path starts after some of the surface's atoms have changed their bonds, whose barrier wasn't calculated.", "r²SCAN+rVV10": 0.95, "HSE06-D3(BJ)": 0.95, "rev-vdW-DF2": 0.98, "RPBE": 1.39}, {"member": "HF", "note": "Its own record lists a doubt. Its path starts after some of the surface's atoms have changed their bonds, whose barrier wasn't calculated.", "r²SCAN+rVV10": 1.01, "HSE06-D3(BJ)": 1.12, "rev-vdW-DF2": 0.99, "RPBE": 0.92}], "agreement": {"margin": 0.03, "all methods but RPBE": {"on_each_member's_sign": {"agree": 3, "disagree": 0}, "on_each_pair's_order": {"agree": 1, "disagree": 1, "too_close_to_tell": 1}}, "all methods": {"on_each_member's_sign": {"agree": 3, "disagree": 0}, "on_each_pair's_order": {"agree": 0, "disagree": 3}}, "HSE06-D3(BJ) against r²SCAN+rVV10": {"on_each_member's_sign": {"agree": 3, "disagree": 0}, "on_each_pair's_order": {"agree": 2, "disagree": 1}, "mean_difference": 0.08, "mean_absolute_difference_as_percent_of_the_mean_size": 8.4, "mean_absolute_difference_in_changes_between_members_as_percent_of_their_mean_size": 130.0}, "rev-vdW-DF2 against r²SCAN+rVV10": {"on_each_member's_sign": {"agree": 3, "disagree": 0}, "on_each_pair's_order": {"agree": 2, "disagree": 0, "too_close_to_tell": 1}, "mean_difference": 0.0133, "mean_absolute_difference_as_percent_of_the_mean_size": 2.8, "mean_absolute_difference_in_changes_between_members_as_percent_of_their_mean_size": 50.0}, "RPBE against r²SCAN+rVV10": {"on_each_member's_sign": {"agree": 3, "disagree": 0}, "on_each_pair's_order": {"agree": 1, "disagree": 2}, "mean_difference": 0.193, "mean_absolute_difference_as_percent_of_the_mean_size": 26.5, "mean_absolute_difference_in_changes_between_members_as_percent_of_their_mean_size": 530.0}}}, {"quantity": "the largest rise on the whole way from the reactants to the products, any desorption included, in eV", "methods_and_checks": ["Plane-wave PAW DFT on slabs in VASP 6.6.1, with no zero-point terms. A learned potential proposed the structures, r²SCAN+rVV10 converged them, and any other method is a single point on those. This sort of step hasn't been checked against measurements. Where 17 saddles from the same search were set against experiments, mostly for small molecules on silicon and metals, r²SCAN+rVV10's energy from the gas was off by 0.38 eV on average (70% of their mean size), and too low in 16. These checks, and any counts of repeated searches, are from calculations in our DFT code, another code. The quickest 26 of 28 steps that were searched afresh in both codes had the same sort of outcome, though in one a search found only a part of the path. Their r²SCAN+rVV10 barriers and other energies differed by a mean 0.018 eV (under 2%), and by at most 0.05 eV but for two reaction energies (0.13 and 0.28 eV), whose searches probably found different products. The other 2 weren't compared. RPBE has no dispersion term, so can put a state that dispersion binds, as it does a large adsorbed molecule, far too high. The methods' agreement is therefore also counted without it."], "members": [{"member": "HBr", "note": "Its own record lists a doubt. Its path starts after some of the surface's atoms have changed their bonds, whose barrier wasn't calculated.", "r²SCAN+rVV10": 0.91, "HSE06-D3(BJ)": 1.04, "rev-vdW-DF2": 0.94, "RPBE": 1.46}, {"member": "HCl", "note": "Its own record lists a doubt. Its path starts after some of the surface's atoms have changed their bonds, whose barrier wasn't calculated.", "r²SCAN+rVV10": 0.95, "HSE06-D3(BJ)": 0.95, "rev-vdW-DF2": 0.98, "RPBE": 1.72}, {"member": "HF", "note": "Its own record lists a doubt. Its path starts after some of the surface's atoms have changed their bonds, whose barrier wasn't calculated.", "r²SCAN+rVV10": 1.01, "HSE06-D3(BJ)": 1.12, "rev-vdW-DF2": 0.99, "RPBE": 0.92}], "agreement": {"margin": 0.03, "all methods but RPBE": {"on_each_member's_sign": {"agree": 3, "disagree": 0}, "on_each_pair's_order": {"agree": 1, "disagree": 1, "too_close_to_tell": 1}}, "all methods": {"on_each_member's_sign": {"agree": 3, "disagree": 0}, "on_each_pair's_order": {"agree": 0, "disagree": 3}}, "HSE06-D3(BJ) against r²SCAN+rVV10": {"on_each_member's_sign": {"agree": 3, "disagree": 0}, "on_each_pair's_order": {"agree": 2, "disagree": 1}, "mean_difference": 0.08, "mean_absolute_difference_as_percent_of_the_mean_size": 8.4, "mean_absolute_difference_in_changes_between_members_as_percent_of_their_mean_size": 130.0}, "rev-vdW-DF2 against r²SCAN+rVV10": {"on_each_member's_sign": {"agree": 3, "disagree": 0}, "on_each_pair's_order": {"agree": 2, "disagree": 0, "too_close_to_tell": 1}, "mean_difference": 0.0133, "mean_absolute_difference_as_percent_of_the_mean_size": 2.8, "mean_absolute_difference_in_changes_between_members_as_percent_of_their_mean_size": 50.0}, "RPBE against r²SCAN+rVV10": {"on_each_member's_sign": {"agree": 3, "disagree": 0}, "on_each_pair's_order": {"agree": 1, "disagree": 2}, "mean_difference": 0.41, "mean_absolute_difference_as_percent_of_the_mean_size": 49.1, "mean_absolute_difference_in_changes_between_members_as_percent_of_their_mean_size": 860.0}}}, {"quantity": "the saddle's energy from the gas, in eV", "methods_and_checks": ["Plane-wave PAW DFT on slabs in VASP 6.6.1, with no zero-point terms. A learned potential proposed the structures, r²SCAN+rVV10 converged them, and any other method is a single point on those. This sort of step hasn't been checked against measurements. Where 17 saddles from the same search were set against experiments, mostly for small molecules on silicon and metals, r²SCAN+rVV10's energy from the gas was off by 0.38 eV on average (70% of their mean size), and too low in 16. These checks, and any counts of repeated searches, are from calculations in our DFT code, another code. The quickest 26 of 28 steps that were searched afresh in both codes had the same sort of outcome, though in one a search found only a part of the path. Their r²SCAN+rVV10 barriers and other energies differed by a mean 0.018 eV (under 2%), and by at most 0.05 eV but for two reaction energies (0.13 and 0.28 eV), whose searches probably found different products. The other 2 weren't compared. RPBE has no dispersion term, so can put a state that dispersion binds, as it does a large adsorbed molecule, far too high. The methods' agreement is therefore also counted without it."], "members": [{"member": "HBr", "note": "Its own record lists a doubt. Its path starts after some of the surface's atoms have changed their bonds, whose barrier wasn't calculated.", "r²SCAN+rVV10": 0.55, "HSE06-D3(BJ)": 0.63, "rev-vdW-DF2": 0.65, "RPBE": 1.39}, {"member": "HCl", "note": "Its own record lists a doubt. Its path starts after some of the surface's atoms have changed their bonds, whose barrier wasn't calculated.", "r²SCAN+rVV10": 0.57, "HSE06-D3(BJ)": 0.56, "rev-vdW-DF2": 0.68, "RPBE": 1.68}, {"member": "HF", "note": "Its own record lists a doubt. Its path starts after some of the surface's atoms have changed their bonds, whose barrier wasn't calculated.", "r²SCAN+rVV10": 0.22, "HSE06-D3(BJ)": 0.46, "rev-vdW-DF2": 0.37, "RPBE": 0.93}], "agreement": {"margin": 0.03, "all methods but RPBE": {"on_each_member's_sign": {"agree": 3, "disagree": 0}, "on_each_pair's_order": {"agree": 2, "disagree": 0, "too_close_to_tell": 1}}, "all methods": {"on_each_member's_sign": {"agree": 3, "disagree": 0}, "on_each_pair's_order": {"agree": 2, "disagree": 1}}, "HSE06-D3(BJ) against r²SCAN+rVV10": {"on_each_member's_sign": {"agree": 3, "disagree": 0}, "on_each_pair's_order": {"agree": 2, "disagree": 0, "too_close_to_tell": 1}, "mean_difference": 0.103, "mean_absolute_difference_as_percent_of_the_mean_size": 24.6, "mean_absolute_difference_in_changes_between_members_as_percent_of_their_mean_size": 71.4}, "rev-vdW-DF2 against r²SCAN+rVV10": {"on_each_member's_sign": {"agree": 3, "disagree": 0}, "on_each_pair's_order": {"agree": 2, "disagree": 0, "too_close_to_tell": 1}, "mean_difference": 0.12, "mean_absolute_difference_as_percent_of_the_mean_size": 26.9, "mean_absolute_difference_in_changes_between_members_as_percent_of_their_mean_size": 14.3}, "RPBE against r²SCAN+rVV10": {"on_each_member's_sign": {"agree": 3, "disagree": 0}, "on_each_pair's_order": {"agree": 2, "disagree": 0, "too_close_to_tell": 1}, "mean_difference": 0.887, "mean_absolute_difference_as_percent_of_the_mean_size": 198.5, "mean_absolute_difference_in_changes_between_members_as_percent_of_their_mean_size": 114.3}}}, {"quantity": "the adsorption energy, in eV", "methods_and_checks": ["Plane-wave PAW DFT on slabs in VASP 6.6.1, with no zero-point terms. A learned potential proposed the structures, r²SCAN+rVV10 converged them, and any other method is a single point on those. This sort of step hasn't been checked against measurements. Where 17 saddles from the same search were set against experiments, mostly for small molecules on silicon and metals, r²SCAN+rVV10's energy from the gas was off by 0.38 eV on average (70% of their mean size), and too low in 16. These checks, and any counts of repeated searches, are from calculations in our DFT code, another code. The quickest 26 of 28 steps that were searched afresh in both codes had the same sort of outcome, though in one a search found only a part of the path. Their r²SCAN+rVV10 barriers and other energies differed by a mean 0.018 eV (under 2%), and by at most 0.05 eV but for two reaction energies (0.13 and 0.28 eV), whose searches probably found different products. The other 2 weren't compared. RPBE has no dispersion term, so can put a state that dispersion binds, as it does a large adsorbed molecule, far too high. The methods' agreement is therefore also counted without it."], "members": [{"member": "HBr", "note": "Its own record lists a doubt. Its path starts after some of the surface's atoms have changed their bonds, whose barrier wasn't calculated.", "r²SCAN+rVV10": -0.36, "HSE06-D3(BJ)": -0.4, "rev-vdW-DF2": -0.29, "RPBE": 0.25}, {"member": "HCl", "note": "Its own record lists a doubt. Its path starts after some of the surface's atoms have changed their bonds, whose barrier wasn't calculated.", "r²SCAN+rVV10": -0.39, "HSE06-D3(BJ)": -0.39, "rev-vdW-DF2": -0.3, "RPBE": 0.29}, {"member": "HF", "note": "Its own record lists a doubt. Its path starts after some of the surface's atoms have changed their bonds, whose barrier wasn't calculated.", "r²SCAN+rVV10": -0.79, "HSE06-D3(BJ)": -0.67, "rev-vdW-DF2": -0.62, "RPBE": 0.01}], "agreement": {"margin": 0.03, "all methods but RPBE": {"on_each_member's_sign": {"agree": 3, "disagree": 0}, "on_each_pair's_order": {"agree": 2, "disagree": 0, "too_close_to_tell": 1}}, "all methods": {"on_each_member's_sign": {"agree": 0, "disagree": 2, "too_close_to_tell": 1}, "on_each_pair's_order": {"agree": 2, "disagree": 0, "too_close_to_tell": 1}}, "HSE06-D3(BJ) against r²SCAN+rVV10": {"on_each_member's_sign": {"agree": 3, "disagree": 0}, "on_each_pair's_order": {"agree": 2, "disagree": 0, "too_close_to_tell": 1}, "mean_difference": 0.0267, "mean_absolute_difference_as_percent_of_the_mean_size": 10.4, "mean_absolute_difference_in_changes_between_members_as_percent_of_their_mean_size": 37.2}, "rev-vdW-DF2 against r²SCAN+rVV10": {"on_each_member's_sign": {"agree": 3, "disagree": 0}, "on_each_pair's_order": {"agree": 2, "disagree": 0, "too_close_to_tell": 1}, "mean_difference": 0.11, "mean_absolute_difference_as_percent_of_the_mean_size": 21.4, "mean_absolute_difference_in_changes_between_members_as_percent_of_their_mean_size": 23.3}, "RPBE against r²SCAN+rVV10": {"on_each_member's_sign": {"agree": 0, "disagree": 2, "too_close_to_tell": 1}, "on_each_pair's_order": {"agree": 2, "disagree": 0, "too_close_to_tell": 1}, "mean_difference": 0.697, "mean_absolute_difference_as_percent_of_the_mean_size": 135.7, "mean_absolute_difference_in_changes_between_members_as_percent_of_their_mean_size": 44.2}}}, {"quantity": "the reaction energy, in eV", "methods_and_checks": ["Plane-wave PAW DFT on slabs in VASP 6.6.1, with no zero-point terms. A learned potential proposed the structures, r²SCAN+rVV10 converged them, and any other method is a single point on those. This sort of step hasn't been checked against measurements. Where 17 saddles from the same search were set against experiments, mostly for small molecules on silicon and metals, r²SCAN+rVV10's energy from the gas was off by 0.38 eV on average (70% of their mean size), and too low in 16. These checks, and any counts of repeated searches, are from calculations in our DFT code, another code. The quickest 26 of 28 steps that were searched afresh in both codes had the same sort of outcome, though in one a search found only a part of the path. Their r²SCAN+rVV10 barriers and other energies differed by a mean 0.018 eV (under 2%), and by at most 0.05 eV but for two reaction energies (0.13 and 0.28 eV), whose searches probably found different products. The other 2 weren't compared. RPBE has no dispersion term, so can put a state that dispersion binds, as it does a large adsorbed molecule, far too high. The methods' agreement is therefore also counted without it."]}]}